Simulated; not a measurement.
{"formula": "Ba5V3O12F", "space_group": "P6_3/m", "property": "point defect", "of": {"defect": "N on O's site", "site": ["O", "12i", 0.0918, 0.3466, 0.5765]}, "method": {"name": "r²SCAN supercell at one k-point, searched from several starting structures in PBEsol, corrected for its size, and set against HSE06's band edges", "program": "VASP 6.6.1, with our DFT code for the band edges and the permittivity, and pydefect 0.10.1 for the correction", "known_error": "Twenty-four acceptors' levels were 0.26 eV from measured ones on average, and mostly too deep; formation energies were 0.5 eV off for Schottky and Frenkel pairs, nearly all in halides, and a like calculation of neutral oxygen vacancies was 0.8 eV off."}, "notes": ["Charges from +1 to −1 were calculated, in a supercell of 84 atoms whose images lie 10.4 Å apart. There, at one mean-value k-point, away from Γ, VASP relaxed twelve defect structures with PBEsol, and then, with r²SCAN, the best at each charge that the defect held. A relaxation stops, often at its first step in the second functional, once it is predicted to gain under 4 meV more in the first or 8 meV in the second, and that gain is counted. One that runs out of steps may have up to 50 meV left. The size correction (after Kumagai and Oba) uses a static permittivity of 10.0 to 10.6 by axis. Of three sites it is on the one that is lowest at a charge of −1, by 0.06 and 0.11 eV in PBEsol. Its other charges were started only there, and on another site its levels may differ.", "Each charge's spin was chosen at a k-point that splits degenerate levels, and in PBEsol unless another came close there, so a higher one may be the true one. Only the nearest neighbours are listed, so longer bonds may be left out.", "The remaining notes are on the crystal's structure and ground state.", "In our tests on thirteen oxides of pentavalent V, the gap in r²SCAN was from 13% narrower than the measured one to 30% wider, and more often wider."], "caution": "Some of these results are doubtful; see the notes after them.", "structure": {"cell": {"a": 10.448, "c": 7.871}, "sites": [["Ba", "4f", "1/3", "2/3", 0.0006], ["Ba", "6h", 0.0151, 0.2552, 0.25], ["V", "6h", 0.4015, 0.3677, 0.25], ["O", "6h", 0.1549, 0.6739, 0.25], ["O", "6h", 0.5339, 0.1249, 0.25], ["O", "12i", 0.0918, 0.3466, 0.5765], ["F", "2a", 0, 0, 0.25]], "relaxed_in": "r²SCAN", "starting_structure": "a calculated one from the Materials Cloud three-dimensional crystals database, as copied in the data set Massive Atomic Diversity"}, "values": {"stable_charges": null, "transition_levels": null, "formation_energy_with_fermi_level_at_valence_band_top_eV": null, "formation_energy_with_fermi_level_in_mid_gap_eV": null}, "ground_state": {"method": "r²SCAN", "program": "our DFT code", "energy_above_hull_meV_per_atom": 0, "magnetic_order": "none"}, "notes_on_the_results": {"notes": ["The band edges are HSE06's, by our DFT code, 5.7 eV apart. Aligned by the mean electrostatic potential, HSE06's valence-band top lies 0.71 eV below r²SCAN's, and its conduction-band bottom 0.56 eV above r²SCAN's, whose gap is 4.41 eV with the supercell's settings. Unless it is said below, a deep level stays put while those edges move, so its depth changes by that edge's shift.", "The defect's levels aren't settled, since at a charge of +1 a run didn't finish or didn't settle.", "The study goes on without counting those runs of the defect, so none of the numbers below is settled. As the Fermi level rises through the gap, the defect's charge goes from +1 to 0, then −1. (+1/0) lies 1.46 eV above the valence-band top and 4.23 eV below the conduction-band bottom. (0/−1) lies 2.59 eV above the valence-band top and 3.09 eV below the conduction-band bottom. A missing state could only deepen the acceptor level.", "At a charge of −1, it has 1 V at 1.69 Å, where O had 1 V at 1.71 Å. At a charge of 0, with one unpaired electron and 68% of the atoms' spin on one N, it has 1 V at 1.79 Å, where O had 1 V at 1.71 Å. At a charge of +1, with two unpaired electrons and 66% of the atoms' spin on one N, it has 1 V at 1.90 Å, where O had 1 V at 1.71 Å.", "Formation energy, not settled: 2.02 eV with the Fermi level in mid-gap (0.82 eV at the valence-band top and −0.82 eV at the conduction-band bottom), under the conditions of growth that favour the defect most, with chemical potentials, counted from the elements at 0 K, of −1.03 eV for N and −3.97 eV for O, in equilibrium with N₂ gas at 1000 K and 1 bar, solid BaF₂ from the Materials Project, solid VN from the Materials Project and solid Ba₂VO₃N from our own calculations. Where the energy is below zero, the defect would form until it had moved the Fermi level.", "At a charge of 0 the defect can capture an electron from the conduction-band bottom, which frees 3.09 eV. Its luminescence isn't settled, since its levels aren't, so these numbers are only for information. The atoms then move, by 3.1 amu^½ Å in mass-weighted distance, and give 0.98 eV to phonons, so the emission peaks at 2.12 eV. Of that relaxation, 0.30 eV is the correction for the cell's size, mostly for the ions' polarisation beyond it. The motion and its forces are only those within the cell. By the forces that set off that motion, the phonons' mean energy is 70 meV, and so the Huang–Rhys factor is 14. That makes the band 0.61 eV wide at half its height in the cold, and 0.66 eV at 300 K. The two states' parabolas cross 1.1 eV up, which is the classical barrier to capture without light. Any error in HSE06's gap passes into these energies.", "At a charge of +1 at least one starting structure didn't settle, or rearranged the whole cell, and is left out."]}, "run_times": {"this_property": ["Our DFT code, r²SCAN single point (42 atoms, 3×3×3 k-mesh): 34 s on 4 vCPUs (Intel Xeon).", "Our DFT code, HSE06 single point with band energies (42 atoms, 12 k-points, bands at 2 k-points): 5.6 min on 16 vCPUs (Intel Xeon).", "Our DFT code, r²SCAN single point with band energies (42 atoms, 36 k-points, bands at 4 k-points): 8 s on 16 vCPUs (AMD EPYC).", "Our DFT code, r²SCAN DFPT Γ-point phonons, permittivity and Born charges with their ground state (42 atoms, 3×3×3 k-mesh, further k-points of its own for the field's response): 3.0 min on 16 vCPUs (AMD EPYC).", "pydefect, finite-size charge corrections, 12 runs: 2 to 3 s each on 4 vCPUs, summing to 25 s.", "Its runs, timed or not, include those on the perfect crystal, and any on an element, but not those behind its hull of competing phases."]}}